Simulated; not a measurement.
{"formula": "Bi2Sn3Te6", "space_group": "R-3m", "property": "orbital make-up of the electronic states", "method": {"name": "r²SCAN+rVV10, with Löwdin's projections of the states", "program": "our DFT code", "known_error": "In our tests on 61 crystals, our DFT code and VASP agreed within 0.05 eV on a centre and 1 point on a share nine times in ten, but another choice of orbitals often changes a share by 10 to 60% of itself, and typically moves a centre by 0.1 eV, or by 0.3 for an early metal's d and 0.7 for a metal's p."}, "notes": ["Our DFT code projects the states on free atoms' orbitals, made orthogonal by Löwdin's method, and our own script averages over energy, so counts and shares are approximate.", "A shell's centre is the mean energy of the middle 80% of its filled states, over all its element's atoms, and its marks are the means around their 10% and 90% points. Its count includes its share of the bonds, so a formally empty shell has one too.", "Energies are from the valence-band top, and states are counted down to −17 eV. A shell may have gaps between its marks, so its centre is a mean and needn't be a level. Weight in a distant band can pull a mark far out, and the centre too.", "The shares of the highest filled and the lowest empty state are means over any states that are degenerate with them. Those within 0.3 eV can differ, since a flatter band nearby can outweigh that state.", "The rest of the states lies in shells that aren't named, such as most elements' outer s, or in no orbital, as between the atoms.", "These states are calculated without spin–orbit coupling, which would split Bi 6p, Sn 5p and Te 5p, and could mix or swap the make-up of the band edges.", "The remaining notes are on the crystal's structure and ground state.", "Without spin–orbit coupling, the gap in r²SCAN+rVV10 of a compound of Pb, Bi or Po can be far wider than the real one, as it is in PbTe and Bi₂Te₃.", "With spin–orbit coupling a gap in r²SCAN+rVV10 is usually too narrow, so it needn't be nearer the real one than the gap without."], "values": {"filled_shells": {"Bi 6s": {"electrons_per_atom": 2.0, "centre_eV": -11.3, "lower_mark_eV": -13.3, "upper_mark_eV": -5.4}, "Bi 6p": {"electrons_per_atom": 2.6, "centre_eV": null, "lower_mark_eV": null, "upper_mark_eV": -2.0}, "Sn 5s": {"electrons_per_atom": 1.9, "centre_eV": -6.32, "lower_mark_eV": -9.4, "upper_mark_eV": -1.0}, "Sn 5p": {"electrons_per_atom": 2.0, "centre_eV": null, "lower_mark_eV": null, "upper_mark_eV": -1.5}, "Te 5s": {"electrons_per_atom": 1.8, "centre_eV": -11.37, "lower_mark_eV": -12.6, "upper_mark_eV": -7.6}, "Te 5p": {"electrons_per_atom": 4.3, "centre_eV": -2.85, "lower_mark_eV": -5.8, "upper_mark_eV": -1.0}}, "shares_within_0.3_eV_of_the_valence_band_top_percent": {"Te 5p": 57, "Sn 5s": 21, "Sn 5p": 11, "Bi 6p": 5, "Te 5s": 3, "Bi 6s": 2, "the rest": 3}, "shares_within_0.3_eV_of_the_conduction_band_bottom_percent": {"Bi 6p": 39, "Sn 5p": 33, "Te 5p": 14, "Te 5s": 10, "the rest": 4}, "shares_of_the_highest_filled_state_percent": {"Te 5p": 49, "Sn 5s": 18, "Sn 5p": 11, "Bi 6p": 8, "Te 5s": 7, "Bi 6s": 3, "the rest": 4}, "shares_of_the_lowest_empty_state_percent": {"Sn 5p": 42, "Bi 6p": 27, "Te 5s": 22, "Te 5p": 5, "Sn 5s": 1, "the rest": 4}}, "structure": {"cell": {"a": 4.439, "c": 64.201}, "sites": [["Bi", "6c", 0, 0, 0.4512], ["Sn", "3a", 0, 0, 0], ["Sn", "6c", 0, 0, 0.2756], ["Te", "6c", 0, 0, 0.0861], ["Te", "6c", 0, 0, 0.1893], ["Te", "6c", 0, 0, 0.3621]], "relaxed_in": "r²SCAN+rVV10", "starting_structure": "a calculated one, made by putting other elements into a structure from the Materials Project or the Crystallography Open Database and relaxing it with the learned potential PET-OMat"}, "ground_state": {"method": "r²SCAN+rVV10", "program": "our DFT code", "energy_above_hull_meV_per_atom": 3, "magnetic_order": "none"}, "notes_on_the_results": {"notes": ["Part of Bi 6p lies far down, among the s bands, which pull its lower mark down to −9.2 eV, and can pull its centre too, which comes out at −3.92 eV, so neither is given as a value.", "Part of Sn 5p lies far down, among the s bands, which pull its lower mark down to −10.9 eV, and can pull its centre too, which comes out at −3.97 eV, so neither is given as a value."]}, "run_times": {"this_property": ["Our DFT code, r²SCAN+rVV10 single point with density of states (11 atoms, 8×8×8 k-mesh, 15×15×15 k-mesh for the density of states): 76 s on 16 vCPUs (AMD EPYC)."]}}